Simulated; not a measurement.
{"formula": "Mo2Pd3", "space_group": "I4/mmm", "property": "relaxed structure and formation energy", "method": {"name": "r²SCAN", "program": "dft", "known_error": "On alloys and other crystals with few anions or none in our tests, it missed measured formation enthalpies by 0.05 eV per atom and volumes by 1.5% on average. Its competing phases and elements may have used any of our builds. Put on one zero, their energies agreed within 0.13 meV per atom in nine of ten, but about one magnetic run in fifty ended in another state."}, "notes": ["A learned potential took the relaxation's first steps, and DFT finished it. No distortion of lower symmetry was looked for, except any that an order of spins or orbitals brings, so the crystal may be unstable against one.", "The hull is built from a list of measured and predicted phases of these elements, in the same method. Most of those were relaxed by a learned potential and then loosely by DFT, which in a few left the potential's cell as it was.", "In our tests the cohesive energies of 22 transition metals missed by 0.4 eV per atom on average, and a compound carries its elements' errors in proportion.", "The states at the Fermi level are averaged over about 0.1 eV.", "A label such as Pd1 counts that element's sites, in the structure's order.", "The formation energy is relative to bcc Mo and fcc Pd (ferromagnetic in r²SCAN, unlike the real metal; the moments lower that metal by about 10 meV per Pd atom).", "Our list of phases has no other structure of this formula, so none was compared."], "caution": "Some of these results are doubtful; see the notes after them.", "structure": {"cell": {"a": 2.733, "c": 20.028}, "sites": [["Mo", "4e", 0, 0, 0.3987], ["Pd", "2a", 0, 0, 0], ["Pd", "4e", 0, 0, 0.1978]], "relaxed_in": "r²SCAN", "before_relaxation": {"source": "a calculated one from the Alexandria database", "space_group": "I4/mmm", "cell": {"a": 2.759, "c": 20.136}, "sites": [["Mo", "4e", 0, 0, 0.3986], ["Pd", "2a", 0, 0, 0], ["Pd", "4e", 0, 0, 0.1977]]}}, "values": {"formation_energy_eV_per_atom": -0.016, "energy_above_hull_meV_per_atom": 55, "cohesive_energy_eV_per_atom": 4.73, "band_gap_eV": 0.0, "states_at_fermi_level_per_eV_per_atom": 0.95, "unenhanced_sommerfeld_coefficient_mJ_per_K2_per_mol_of_atoms": 2.23, "density_g_per_cm3": 11.35, "volume_Å3_per_atom": 14.96, "magnetic_order": "antiferromagnetic", "kind_of_order_is_decided_in_this_method": false, "net_moment_μB_per_formula_unit": 0.0, "dimensions_of_bonding": 3, "is_polar": false, "nearest_neighbours_Å": {"Mo–Mo": 2.73, "Pd–Pd": 2.73}, "neighbours": {"Mo": "4 Mo at 2.73 Å and 8 Pd (4 at 2.73 and 4 at 2.80 Å) [cuboctahedron]", "Pd1": "4 Pd at 2.73 Å and 8 Mo at 2.80 Å [cuboctahedron]", "Pd2": "8 Pd (4 at 2.73 and 4 at 2.85 Å) and 4 Mo at 2.73 Å [cuboctahedron]"}, "lowest_mixture_of_other_formulas": [{"formula": "MoPd2", "space_group": "Immm", "share_of_atoms": 0.9, "formation_energy_eV_per_atom": -0.079, "structure_is_from": "the Materials Project"}, {"formula": "Mo", "share_of_atoms": 0.1}], "energy_above_that_mixture_meV_per_atom": 55}, "notes_on_the_results": {"notes": ["The relaxed crystal is itself among the listed phases, one from Alexandria.", "The magnetic order is undecided, since the lowest states are too close to rank with confidence. DFT often gives a metal weak moments that the real one lacks, so this one's may not be real."]}, "run_times": {"relaxation_and_ground_state": ["The learned potential PET-MAD, first guess at the structure, which DFT may not use (5 atoms): 16 s on 4 vCPUs (AMD EPYC).", "r²SCAN single point, 14 runs: from 6 s (5 atoms, 648 k-points, light settings) to 20 s (10 atoms, 256 k-points, spin-polarised, light settings) on 4 vCPUs (AMD EPYC), summing to 2.8 min.", "r²SCAN single point, 2 runs (10 atoms, spin-polarised): 15 s (324 k-points, light settings) and 24 s (800 k-points) on 16 vCPUs (AMD EPYC).", "r²SCAN relaxation (5 atoms, 484 k-points, 6 steps): 14 s on 4 vCPUs (AMD EPYC).", "r²SCAN relaxation (5 atoms, 1,323 k-points, 4 steps): 8 s on 16 vCPUs (AMD EPYC).", "r²SCAN single point with band energies (10 atoms, 800 k-points, bands at 270 k-points, spin-polarised): 53 s on 16 vCPUs (AMD EPYC).", "Together these used 40 vCPU-minutes."]}}